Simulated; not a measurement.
{"formula": "Ca2NiAu3Al4", "space_group": "P-4m2", "property": "electric field gradients and quadrupole couplings", "method": {"name": "r²SCAN", "program": "our DFT code", "known_error": "These runs use's own PAW data, which differ from the ground state's."}, "notes": ["The gradients are for atoms at rest. Vzz is the tensor's principal value of largest size. A coupling is the size of eQVzz/h, for the isotope's tabulated quadrupole moment Q (Stone, IAEA, INDC(NDS)-0833, 2021). A site's number counts its element's sites in the structure's order.", "Spin–orbit coupling is left out, which can move the gradients at and beside Au. In our tests it moved some heavy elements' by next to nothing, and Bi's in Bi₂Se₃ by over half.", "At Ca, Ni, Al1, Al2 and Al3, a coarser mesh of k-points may change the gradient by up to a quarter, or by 0.04 × 10²¹ V/m² where it is small."], "values": {"sites": {"Ca": {"Vzz_1e21_V_per_m2": 1.0, "asymmetry": 0.15, "isotope": "43Ca", "quadrupole_coupling_size_MHz": 0.985, "highest_NQR_line_MHz": 0.211}, "Ni": {"Vzz_1e21_V_per_m2": -0.36, "asymmetry": 0.0, "isotope": "61Ni", "quadrupole_coupling_size_MHz": 1.39, "highest_NQR_line_MHz": 0.697}, "Au1": {"Vzz_1e21_V_per_m2": 10.1, "asymmetry": 0.0, "Vzz_axis": "along c", "isotope": "197Au", "quadrupole_coupling_size_MHz": 134, "highest_NQR_line_MHz": 66.9}, "Au2": {"Vzz_1e21_V_per_m2": -2.44, "asymmetry": 0.3, "Vzz_axis": "along c (towards a neighbouring Al)", "isotope": "197Au", "quadrupole_coupling_size_MHz": 32.3, "highest_NQR_line_MHz": 16.4}, "Al1": {"Vzz_1e21_V_per_m2": -0.6, "asymmetry": 0.0, "isotope": "27Al", "quadrupole_coupling_size_MHz": 2.12, "highest_NQR_line_MHz": 0.636}, "Al2": {"Vzz_1e21_V_per_m2": -0.6, "asymmetry": 0.0, "isotope": "27Al", "quadrupole_coupling_size_MHz": 2.11, "highest_NQR_line_MHz": 0.634}, "Al3": {"Vzz_1e21_V_per_m2": -0.41, "asymmetry": 0.67, "isotope": "27Al", "quadrupole_coupling_size_MHz": 1.46, "highest_NQR_line_MHz": 0.409}}}, "structure": {"cell": {"a": 4.258, "c": 10.616}, "sites": [["Ca", "2g", 0, 0.5, 0.2442], ["Ni", "1a", 0, 0, 0], ["Au", "1b", 0.5, 0.5, 0], ["Au", "2g", 0, 0.5, 0.6402], ["Al", "1c", 0.5, 0.5, 0.5], ["Al", "1d", 0, 0, 0.5], ["Al", "2g", 0, 0.5, 0.8798]], "relaxed_in": "r²SCAN", "starting_structure": "a calculated one from the Alexandria database"}, "ground_state": {"method": "r²SCAN", "program": "our DFT code", "energy_above_hull_meV_per_atom": 94, "magnetic_order": "none"}, "notes_on_the_results": {"notes": ["By Löwdin's projections in our DFT code, Au1's d orbitals hold 9.58 electrons, and dxy + dx²−y² − (dxz + dyz)/2 − dz² is −0.02, with z along the axis of Vzz; Au2's d orbitals hold 9.57 electrons, and dxy + dx²−y² − (dxz + dyz)/2 − dz² is +0.01, with z along the axis of Vzz. These counts move charge from anions to cations, so they compare only between sites with like neighbours, and to about 0.03 electron. A positive imbalance makes Vzz more positive, but uneven p orbitals, which aren't counted, often outweigh it.", "The gradient at Au1 and Au2 is less sure than the known error says. Those of linear gold(I) were 11 to 38% too small, and those of square-planar gold(III) up to 1.9 mm/s off, most of all where the measured one is near zero.", "The gradient at Ni is less sure than the known error says. In our repeats of gradients over 0.3 × 10²¹ V/m² that passed our other checks, our DFT code's and VASP's sizes differed by over a quarter at 17 of 48 sites of Ni, against 4% of the sites of most other elements."]}, "run_times": {"this_property": ["Our DFT code, r²SCAN single point with electric field gradients (10 atoms, 2,000 k-points): 2.5 min on 4 vCPUs (Intel Xeon).", "Our DFT code, r²SCAN single point with electric field gradients on a coarser k-mesh as a check (10 atoms, 968 k-points): 24 s on 4 vCPUs (Intel Xeon).", "Our DFT code, r²SCAN single point (10 atoms, 432 k-points): 43 s on 4 vCPUs (Intel Xeon).", "Together these used 14 vCPU-minutes."]}}